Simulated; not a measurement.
{"formula": "K2BaPaTe4", "space_group": "P2/m", "property": "refractive index and optical absorption", "method": {"name": "r²SCAN+rVV10 by independent particles, moved to HSE06's gap, without excitons, local fields, phonons or spin–orbit coupling", "program": "dft", "known_error": "We have no test on magnets, and in our tests on 54 other crystals with direct gaps over 1.2 eV, it missed the refractive index measured below the gap by 3% on average."}, "notes": ["Spin–orbit coupling, which is left out, splits a partly filled f shell, and may change the gap and this spectrum markedly.", "The onsets share the error of HSE06's gap. We have no test on such magnets, and in our tests on four magnetic dioxides of actinides HSE06 missed the measured gap by 0.3 eV on average.", "The remaining notes are on the crystal's structure and ground state.", "Few compounds of Pa have been made, so a missing competing phase is likelier than usual.", "A partly filled 5f shell has several states in r²SCAN, and a calculation can end in one that is up to 0.1 eV per atom above the lowest, with another gap and another ranking of the magnetic orders.", "With moments on an open 5f shell, the gap in r²SCAN+rVV10 was typically one to two thirds of HSE06's in our tests, both without spin–orbit coupling, which may narrow them.", "With spin–orbit coupling a gap in r²SCAN+rVV10 is usually too narrow, so it needn't be nearer the real one than the gap without.", "r²SCAN+rVV10 can choose the wrong magnetic order, or give one to a crystal that really has none."], "caution": "Some of these results are doubtful; see the notes after them.", "values": {"refractive_index_at_long_wavelengths": 2.26, "electronic_permittivity": 5.12, "refractive_index_at_589_nm": 2.42, "refractive_index_at_589_nm_by_polarisation": {"at 36° from c": 2.29, "along b": 2.47, "at 17° from a": 2.48}, "birefringence_at_long_wavelengths": 0.143, "birefringence_at_589_nm": 0.191, "abbe_number": null, "onset_of_direct_absorption_at_1_per_μm_eV": 3.08, "onset_above_band_gap_eV": 1.05, "onset_of_direct_absorption_at_10_per_μm_eV": 3.68, "direct_absorption_at_589_nm_per_μm": 0.26, "efficiency_of_an_ideal_solar_cell_0.5_μm_thick_by_direct_absorption_percent": 8.4}, "structure": {"cell": {"a": 8.351, "b": 4.716, "c": 8.477, "beta": 108.39}, "sites": [["K", "1a", 0, 0, 0], ["K", "1e", 0.5, 0.5, 0], ["Ba", "1f", 0, 0.5, 0.5], ["Pa", "1g", 0.5, 0, 0.5], ["Te", "2m", 0.2738, 0, 0.7242], ["Te", "2n", 0.2857, 0.5, 0.2845]], "relaxed_in": "r²SCAN+rVV10", "starting_structure": "a calculated one from the Alexandria database"}, "ground_state": {"method": "r²SCAN+rVV10", "program": "dft", "energy_above_hull_meV_per_atom": 29, "magnetic_order": "antiferromagnetic"}, "notes_on_the_results": {"notes": ["Every transition is moved up by 1.22 eV, which makes the least direct gap 2.03 eV, as in HSE06. That is also its band gap.", "The transition across r²SCAN+rVV10's least direct gap is forbidden or nearly so: its Kane energy 2|p|²/m is under 0.01 eV. The first transition at that point whose mean Kane energy is 1 eV or more lies 2.74 eV higher.", "Direct absorption that is under 1 per μm, but can still matter in a thick piece, begins at the least direct gap of 2.03 eV.", "Some polarisation reaches 1 per μm at 2.32 eV, but from 2.80 to 3.06 eV none does, and only at 3.14 eV do they all. The first polarisation lies along b and the last along b, 0° apart. In between, the strongest absorption falls back to 0.21 per μm, at 2.51 eV.", "Up to 9 eV, the mean ε₂, smoothed by 0.1 eV, has peaks of 6.9 at 4.4 eV and 7.5 at 7.2 eV.", "Light of 589 nm lies above the direct gap, so the index there is the real part of a complex one, which we haven't tested and which can change fast with the wavelength. The mean index rises by 0.1292 from 656 to 486 nm, for an Abbe number of 11.0, which doesn't count, since the crystal absorbs at or near those wavelengths.", "Sunlight (AM1.5G) offers 13.9 mA/cm² above the band gap of 2.03 eV, of which a film 500 nm thick on a mirror, with no reflection at its front, absorbs 5.4. With only the radiative loss of a perfect absorber with that gap, a film's efficiency would be 8.4%. That is as uncertain as the absorption near the edge.", "The shift exceeds the gap that it corrects, so the strength of the absorption near the edge is uncertain. Where that absorption is strong, the index is uncertain too, even at long wavelengths. In a magnet one shift for all transitions is crude, and those within an ion's own shell, which colour many such crystals, are missing. With Pa, spin–orbit coupling could lower the edge by anything from almost nothing to about 1.2 eV, and no value from this spectrum is corrected for that. If p, d or f levels of Pa and Te form a band edge, spin–orbit coupling mixes them, which can brighten a weak or forbidden transition, though not one that parity forbids, and can shrink the spread between polarisations. r²SCAN+rVV10 misplaces the f levels of Pa, so the transitions from or to them are unreliable.", "A weaker band lies below the main absorption, and the onset at 1 per μm may be either's.", "The remaining notes are on the crystal's structure and ground state.", "The ground state's moments on protactinium are the spins alone, without the orbital moments that spin–orbit coupling brings. The real moments on protactinium, and their order, may be quite different, or they may vanish."]}, "run_times": {"this_property": ["HSE06 single point with band energies, 2 runs (16 atoms, 18 k-points, bands at 9 k-points, spin-polarised): 14 to 16 min each on 32 vCPUs (Intel Xeon).", "PBEsol+U single point, 2 runs (16 atoms, 6 k-points, spin-polarised): 52 s to 1.9 min each on 4 vCPUs (Intel Xeon).", "PBEsol+U single point (16 atoms, 6 k-points, spin-polarised): 1.8 min on 16 vCPUs (Intel Xeon).", "PBEsol+U search for the lowest filling of the orbitals (16 atoms, 6 k-points, spin-polarised, light settings): 9.6 min on 4 vCPUs (Intel Xeon).", "r²SCAN+rVV10 single point with independent-particle optics, 2 runs (16 atoms, 70 k-points, spin-polarised): 4.0 min (1 k-point for the optics, 63 empty bands) and 65 min (140 empty bands, k·p interpolation between the k-points) on 16 vCPUs (Intel Xeon).", "Together these used 36 vCPU-hours."]}}